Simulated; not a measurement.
{"formula": "Bi4MnSe7", "space_group": "C2/m", "property": "magnetic ground state among collinear orders", "method": {"name": "r²SCAN+rVV10", "program": "dft", "known_error": "On insulators without a U in our tests, it told rightly whether a magnet has a net moment or is an antiferromagnet in 124 of 135, missed measured ordered moments by 0.4 μB on average, and gave an order to 9 of 22 that really have none. Its competing phases and elements may have used one too. Put on one zero, their energies agreed within 0.13 meV per atom in nine of ten, but about one magnetic run in fifty ended in another state."}, "notes": ["The moments are spins alone, and a site's is that within a sphere whose radius is about 0.4 of its atom's shortest bond.", "The values with spin–orbit coupling rest on a further run, with no atom moved and the spins started along c. All the others leave it out.", "The ground state's band edges weren't searched for again with spin–orbit coupling, so its gap with that may be too wide. The ground state's two gaps alone don't show whether spin–orbit coupling has inverted the bands.", "Without spin–orbit coupling, the gap in r²SCAN+rVV10 of a compound of Pb, Bi or Po can be far wider than the real one, as it is in PbTe and Bi₂Te₃.", "With spin–orbit coupling a gap in r²SCAN+rVV10 is usually too narrow, unless the bands are inverted, so it needn't be nearer the real one than the gap without."], "caution": "Some of these results are doubtful; see the notes after them.", "values": {"magnetic_order": "antiferromagnetic", "kind_of_order_is_decided_in_this_method": true, "net_moment_μB_per_formula_unit": 0.0, "site_moments_μB": {"Mn": [4.34, -4.34]}, "with_spin_orbit": {"sizes_of_spin_moments_μB": {"Mn": 4.32}}, "without_it_on_the_same_k_points": {"sizes_of_spin_moments_μB": {"Mn": 4.34}}, "list_of_orders": [{"order": "the ground state's order (spins opposed in none of the Mn–Mn pairs at 4.11 Å, all at 7.00 Å and none at 12.40 Å)", "energy_meV_per_magnetic_atom": -15.0}, {"order": "spins opposed in none of the Mn–Mn pairs at 4.11 Å, all at 7.00 Å and all at 12.40 Å", "energy_meV_per_magnetic_atom": -14.4}, {"order": "spins opposed in all of the Mn–Mn pairs at 4.11 Å, half at 7.00 Å and all at 12.40 Å", "energy_meV_per_magnetic_atom": -13.4}, {"order": "spins opposed in all of the Mn–Mn pairs at 4.11 Å, half at 7.00 Å and none at 12.40 Å", "energy_meV_per_magnetic_atom": -13.4}, {"order": "parallel spins", "energy_meV_per_magnetic_atom": 0}]}, "structure": {"cell": {"a": 13.381, "b": 4.106, "c": 12.397, "beta": 104.91}, "sites": [["Bi", "4i", 0.1221, 0, 0.4275], ["Bi", "4i", 0.3204, 0, 0.1604], ["Mn", "2a", 0, 0, 0], ["Se", "2d", 0, 0.5, 0.5], ["Se", "4i", 0.028, 0, 0.8014], ["Se", "4i", 0.258, 0, 0.6464], ["Se", "4i", 0.3519, 0, 0.9497]], "relaxed_in": "r²SCAN+rVV10", "starting_structure": "a calculated one, made by putting other elements into a structure from the Materials Project or the Crystallography Open Database and relaxing it with the learned potential PET-OMat"}, "ground_state": {"method": "r²SCAN+rVV10", "program": "dft", "energy_above_hull_meV_per_atom": 11}, "notes_on_the_results": {"notes": ["By their coarse meshes of k-points, the list's energies can be several meV off.", "Spins are parallel out to 4.11 Å, and opposed in all of the Mn–Mn pairs at 7.00 Å and in none at 8.21 Å. The spins form alternating (100) layers, 6.5 Å apart.", "This is the lowest state found from six collinear starts. The list's distances and energies, per Mn, are from rougher runs with fewer k-points, on the structure relaxed from parallel spins. With the full k-points, and relaxed only where that promised a gain, this state lies 15.1 meV per Mn below parallel spins. Relaxing this order promised next to no gain, so its structure is the one to which the parallel start relaxed. The list leaves out further states, from −0.4 up.", "By our own fit to the orders' energies, the Mn–Mn pairs at 4.11 Å favour opposed spins, yet this order has them parallel. So a non-collinear order, which this search leaves out, may be lower."]}}